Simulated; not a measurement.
{"formula": "Ti4AlC3", "space_group": "P6_3/mmc", "property": "optical response and colour of a metal", "method": {"name": "r²SCAN", "program": "dft", "known_error": "In our tests on 21 metals, its reflectance near 633 nm missed the measured one by 4 percentage points in the median, but by 19 to 28 in copper, TiN and AuAl₂, and in an earlier test by 38 in VN."}, "notes": ["The spectrum is that of independent particles, without local fields or spin–orbit coupling. The free electrons' damping isn't calculated, but taken as 0.1 eV. The transitions between bands are smeared by 0.1 eV, and their lifetimes, which would smooth peaks and dips, are left out.", "A reflectance is a flat surface's at normal incidence, and the colour is that of its mirror reflection in daylight. They and ε are means over polarisations. The film is free-standing and has that mean ε, and the sunlight is AM1.5G. The sphere is far smaller than the wavelength, and a value for a range is a mean over photon energy. The dip is the lowest clear local minimum from 390 to 750 nm, and its place is only rough.", "The lowest plasmon is taken as the first energy at which ε₁ rises through zero with an ε₂ under 2, or under 5 if that zero is sharp. The strongest peak of energy loss can lie far higher. Over 8 eV ε₁ often grazes zero, so the plasmon can be many eV wide, and another zero could have counted. Its energy hasn't been tested against measurement."], "structure": {"cell": {"a": 3.073, "c": 23.57}, "sites": [["Ti", "4e", 0, 0, 0.153], ["Ti", "4f", "1/3", "2/3", 0.0509], ["Al", "2c", "1/3", "2/3", 0.25], ["C", "2a", 0, 0, 0], ["C", "4f", "1/3", "2/3", 0.6081]], "relaxed_in": "r²SCAN", "starting_structure": "a calculated one, made by putting other elements into a structure from the Materials Project or the Crystallography Open Database and relaxing it with the learned potential PET-OMat"}, "values": {"unscreened_plasma_energy_of_free_electrons_eV": 3.01, "least_unscreened_plasma_energy_over_polarisations_eV": 1.67, "polarisation_of_plasmon_and_onset": "across c", "lowest_plasmon_eV": 12.15, "interband_onset_eV": null, "reflectance_percent": {"450 nm": 47, "550 nm": 49, "633 nm": 53, "650 nm": 52}, "permittivity_at_633_nm": {"ε1": 7.0, "ε2": 23}, "dip_in_reflectance": {"wavelength_nm": 470, "reflectance_percent": 46}, "interband_ε2": {"0.5 eV": 41, "0.75 eV": 27, "1 eV": 21, "1.25 eV": 25, "1.5 eV": 21, "2 eV": 23, "3 eV": 17, "5 eV": 12}, "colour_CIELAB": {"L*": 76, "a*": 4, "b*": 2, "C*": 4}, "sunlight_absorbed_by_an_opaque_piece_percent": 48, "daylight_through_a_10_nm_film_percent": 24, "width_of_hyperbolic_range_eV": 0.0, "absorption_of_a_small_sphere_in_water_um2_per_um3": {"400 to 700 nm": 12, "700 to 1350 nm": 4.9}, "mean_interband_ε2_from_800_to_2500_nm": 26}, "ground_state": {"method": "r²SCAN", "program": "dft", "energy_above_hull_meV_per_atom": 0, "magnetic_order": "none"}, "notes_on_the_results": {"notes": ["The free electrons' plasma energy is 3.01 eV (3.5 across c and 1.7 along c). The plasmon is given for light polarised across c, where the crystal conducts best. That polarisation's ε₁ first rises through zero at 0.90 eV, but with an ε₂ of 21 that is too damped to count as a plasmon. The lowest zero that is sharp, or has little loss, is the plasmon at 12.15 eV.", "For light polarised across c, the ε₂ of the transitions between bands is already over 1 at 0.3 eV, the lowest energy that is looked at, so no onset is given. A clear window, in which it stays under 1 just above the plasmon, is looked for only where the plasmon lies under 5 eV.", "At 633 nm, by axis, ε is 11 + 22i across c and −0.41 + 24i along c. Depending on the polarisation, it reflects 51% across c and 57% along c, a contrast of 6 points.", "The absorption of a small sphere of it in water has no strong, clear peak between 0.5 and 5 eV, but rises to 44 μm² per μm³ by 5 eV. The sphere's plasmon needs ε₁ near −3.5 and a small ε₂.", "From 0.3 eV, the lowest energy that is looked at, to 0.90 eV, ε₁ is negative for one polarisation and positive for another, and that is the widest of several such stretches. But to count as hyperbolic it has to be larger in size than ε₂ in both, and no such range is 0.05 eV wide. Within that stretch it comes nearest at 0.56 eV, where ε is −22 + 44i across c and 20 + 39i along c."]}, "run_times": {"this_property": ["r²SCAN single point with independent-particle optics (16 atoms, 392 k-points, 102 empty bands): 37 min on 4 vCPUs (AMD EPYC)."]}}